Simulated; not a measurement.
{"formula": "Ti2PdCu", "space_group": "I4/mmm", "property": "optical response and colour of a metal", "method": {"name": "r²SCAN", "program": "dft", "known_error": "In our tests on 21 metals, its reflectance near 633 nm missed the measured one by 4 percentage points in the median, but by 19 to 28 in copper, TiN and AuAl₂, and in an earlier test by 38 in VN."}, "notes": ["The spectrum is that of independent particles, without local fields or spin–orbit coupling. The free electrons' damping isn't calculated, but taken as 0.1 eV. The transitions between bands are smeared by 0.1 eV, and their lifetimes, which would smooth peaks and dips, are left out.", "A reflectance is a flat surface's at normal incidence, and the colour is that of its mirror reflection in daylight. They and ε are means over polarisations. The film is free-standing and has that mean ε, and the sunlight is AM1.5G. The sphere is far smaller than the wavelength, and a value for a range is a mean over photon energy.", "r²SCAN puts the filled d bands of Cu too high, so any transitions from them begin too low, in a true metal by some tenths of an eV. These are the figures of the magnetic order that is given, and can change much with that order. The plasma energy and colour can be far off if the moments are false.", "The lowest plasmon is taken as the first energy at which ε₁ rises through zero with an ε₂ under 2, or under 5 if that zero is sharp. The strongest peak of energy loss can lie far higher. Over 8 eV ε₁ often grazes zero, so the plasmon can be many eV wide, and another zero could have counted. Its energy hasn't been tested against measurement.", "The remaining notes are on the crystal's structure and ground state.", "r²SCAN can give a metal moments that are too large, or that the real one lacks, and can choose the wrong order."], "structure": {"cell": {"a": 3.887, "c": 7.832}, "sites": [["Ti", "4d", 0, 0.5, 0.25], ["Pd", "2a", 0, 0, 0], ["Cu", "2b", 0, 0, 0.5]], "relaxed_in": "r²SCAN", "starting_structure": "a calculated one from the Alexandria database"}, "values": {"unscreened_plasma_energy_of_free_electrons_eV": 5.17, "least_unscreened_plasma_energy_over_polarisations_eV": 5.1, "polarisation_of_plasmon_and_onset": "none, as they are those of the mean ε", "lowest_plasmon_eV": 12.79, "interband_onset_eV": null, "reflectance_percent": {"450 nm": 46, "550 nm": 46, "633 nm": 57, "650 nm": 59}, "permittivity_at_633_nm": {"ε1": -5.5, "ε2": 13}, "interband_ε2": {"0.5 eV": 78, "0.75 eV": 41, "1 eV": 31, "1.25 eV": 25, "1.5 eV": 19, "2 eV": 13, "3 eV": 13, "5 eV": 9.4}, "plasmonic_quality_−ε1/ε2_at_633_nm": 0.41, "colour_CIELAB": {"L*": 75, "a*": 5, "b*": 3, "C*": 6}, "sunlight_absorbed_by_an_opaque_piece_percent": 37, "daylight_through_a_10_nm_film_percent": 33, "width_of_hyperbolic_range_eV": 0.0, "absorption_of_a_small_sphere_in_water_um2_per_um3": {"400 to 700 nm": 19, "700 to 1350 nm": 5.5}, "mean_interband_ε2_from_800_to_2500_nm": 35}, "ground_state": {"method": "r²SCAN", "program": "dft", "energy_above_hull_meV_per_atom": 80, "magnetic_order": "antiferromagnetic"}, "notes_on_the_results": {"notes": ["The free electrons' plasma energy is 5.17 eV (5.1 across c and 5.3 along c). The mean ε₁ first rises through zero at 2.32 eV, but with an ε₂ of 13 that is too damped to count as a plasmon. The lowest zero that is sharp, or has little loss, is the plasmon at 12.79 eV.", "The mean ε₂ of the transitions between bands is already over 1 at 0.3 eV, the lowest energy that is looked at, so no onset is given. A clear window, in which it stays under 1 just above the plasmon, is looked for only where the plasmon lies under 5 eV.", "At 633 nm, depending on the polarisation, it reflects 58% across c and 56% along c, a contrast of 2 points.", "The absorption of a small sphere of it in water has no strong, clear peak between 0.5 and 5 eV, but rises to 58 μm² per μm³ by 5 eV. The sphere's plasmon needs ε₁ near −3.5 and a small ε₂.", "From 2.30 eV to 4.92 eV, ε₁ is negative for one polarisation and positive for another. But to count as hyperbolic it has to be larger in size than ε₂ in both, and no such range is 0.05 eV wide. Within that stretch it comes nearest at 4.27 eV, where ε is −3.9 + 11i across c and 3.5 + 10i along c."]}, "run_times": {"this_property": ["r²SCAN single point with independent-particle optics (8 atoms, 1,728 k-points, 130 bands, k·p interpolation between the k-points, spin-polarised): 2.1 min on 16 vCPUs (Intel Xeon)."]}}